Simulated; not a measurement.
{"formula": "PuTaO6", "space_group": "C2/m", "property": "magnetic ground state among collinear orders", "method": {"name": "r²SCAN", "program": "dft", "known_error": "On compounds of Ce, Yb and the actinides in our tests, it told rightly whether a magnet has a net moment or is an antiferromagnet in 29 of 41, and gave moments to 30 of 43 that have no magnetic order."}, "notes": ["The moments are spins alone, and a site's is that within a sphere whose radius is about 0.4 of its atom's shortest bond.", "A label such as O1 counts that element's sites, in the structure's order.", "The values with spin–orbit coupling rest on a further run, with no atom moved and the spins started along c. All the others leave it out. A small change in an actinide's spin doesn't show that the coupling matters little.", "A partly filled 5f shell has several states in r²SCAN, and a calculation can end in one that is up to 0.1 eV per atom above the lowest, with another gap and another ranking of the magnetic orders.", "The moments on plutonium are the spins alone, without the orbital moment, which opposes the spin and is usually as large or larger. The real moments on plutonium, and their order, may be quite different, or they may vanish.", "r²SCAN puts the filled 5f levels of plutonium too high and the empty ones too low, so the real gap may be much wider than r²SCAN's, as it was by 1.5 to 2 eV in our tests of three dioxides.", "With spin–orbit coupling a gap in r²SCAN is usually too narrow, so it needn't be nearer the real one than the gap without."], "caution": "Some of these results are doubtful; see the notes after them.", "structure": {"cell": {"a": 9.434, "b": 5.594, "c": 5.441, "beta": 125.31}, "sites": [["Pu", "2a", 0, 0, 0], ["Ta", "2d", 0, 0.5, 0.5], ["O", "4i", 0.2511, 0, 0.3379], ["O", "8j", 0.0438, 0.2514, 0.7923]], "relaxed_in": "r²SCAN", "starting_structure": "a calculated one from the Alexandria database"}, "values": {"magnetic_order": "antiferromagnetic", "kind_of_order_is_decided_in_this_method": true, "net_moment_μB_per_formula_unit": 0.0, "site_moments_μB": {"Pu": [1.16, -1.16], "O1": [0.05, -0.05], "O2": [0.05, -0.05]}, "with_spin_orbit": {"sizes_of_spin_moments_μB": {"Pu": 1.06}}, "without_it_on_the_same_k_points": {"sizes_of_spin_moments_μB": {"Pu": 1.16}}, "list_of_orders": [{"order": "the ground state's order (spins opposed in all of the Pu–Pu pairs at 5.44 Å, half at 5.48 Å and none at 5.59 Å)", "energy_meV_per_magnetic_atom": -5.6}, {"order": "spins opposed in none of the Pu–Pu pairs at 5.44 Å, half at 5.48 Å and all at 5.59 Å", "energy_meV_per_magnetic_atom": -5.5}, {"order": "parallel spins", "energy_meV_per_magnetic_atom": 0}, {"order": "spins opposed in none of the Pu–Pu pairs at 5.44 Å, all at 5.48 Å and none at 5.59 Å", "energy_meV_per_magnetic_atom": 0.0}]}, "ground_state": {"method": "r²SCAN", "program": "dft", "energy_above_hull_meV_per_atom": 190}, "notes_on_the_results": {"notes": ["By their coarse meshes of k-points, the list's energies can be several meV off.", "Spins are opposed in all of the Pu–Pu pairs at 5.44 Å and in half at 5.48 Å.", "This is the lowest state found from seven collinear starts. The list's distances and energies, per Pu, are from rougher runs with fewer k-points, on the structure relaxed from parallel spins. With the full k-points, and relaxed only where that promised a gain, this state lies 5.6 meV per Pu below parallel spins. Relaxing this order promised next to no gain, so its structure is the one to which the parallel start relaxed. The list leaves out further states, from +0.2 up."]}}